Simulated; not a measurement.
{"material": "amorphous Hf₀.₈Ti₀.₂O₂ on monolayer MoS₂", "family": "amorphous insulators on monolayer channels", "design": {"channel": "MoS2", "host": "Hf", "guest": "Ti", "share": 0.2, "nitrogen": 0}, "what": "one periodic stack of amorphous Hf₀.₈Ti₀.₂O₂ and monolayer MoS₂, with two interfaces", "formula": "Hf28Mo12Ti7H8O74S24", "method": "A stack is periodic, with one perfect trigonal prismatic sheet of 12 formula units between the two faces of a film of the insulator. The film was melted and quenched alone by the learned potential PET-MAD, with every mass set to 25 u, and four hydrogens on each face, which extra anions balance (two H₂O in an oxide). Restraints kept it within 21 Å, the anions apart, and each hydrogen on an anion near its face. That potential, with D3's dispersion, laid the sheet on the film and set the stack's height. Then r²SCAN+rVV10 relaxed its atoms for up to about eight steps at Γ, and r²SCAN at one other k-point lined up the sheet and the film's middle by the potentials at their atoms. The insulator's edges are medians over 6 cells of the glass alone, which PET-MAD quenched and r²SCAN relaxed. They are from PBE0 with 1/ε∞ of exact exchange, in one snapshot of PET-MAD's zero-point and 300 K vibrations. The sheet is cut from the 2H crystal, as r²SCAN+rVV10 relaxes that. Its edges are the free sheet's in HSE06, each moved as spin–orbit coupling moves r²SCAN's. The code is our DFT code, but for the crystal, the spin–orbit shifts and the glass's ε∞, which are VASP's.", "check_against_measurements": {"summary": "This method failed its check, against 20 barriers for holes by photoemission on MoS₂ and WS₂ of one or more layers. A change of insulator was 1.31 eV off (root mean square), where 0.5 was allowed and predicting no change gives 1.28. The values were 1.0 eV off, and the worst, one each of TiO₂ and ZnO, 2.5 eV. Three changes of channel on silica were 0.95 eV off, against 0.57. Six conduction edges by internal photoemission were from 0.4 eV too low to 1.4 eV too high. These figures are from before hydrogen was tethered to the anions in the melt. The channel's gap, which the barrier for electrons subtracts, is unchecked, as are the density, the permittivity and the bonds.", "properties": {}}, "caveats": ["The barriers rest on the dipoles of the film's faces, which the potential and the assumed amount of hydrogen set, and the standard errors leave that out. The potential feels no long-range field, and nothing keeps a film unpolarised. So a stack's barriers are for the film's middle, between faces whose own can differ by 2 eV. An insulator that is grown on a sheet may meet it quite differently, and its screening of the sheet's gap isn't included.", "A stack has a gap if r²SCAN gives it over 0.3 eV at its one k-point. The others are averaged in, and the mean is unsound if they are the majority.", "By our own rule, a cell is partly crystallised if its cations' strongest Bragg peak is over half a perfect crystal's. Glassy ones have 0.15 to 0.4 of it, and some lie between.", "The hybrid's gaps of these glasses can miss those of real films by about 2 eV either way. Silica's is 9.9 eV against a measured 8.9 (Afanas'ev and Stesmans, 2000).", "The quick quench leaves defects in some films, such as molecules of water, or silicon with under four anions."], "against_photoemission": "This very pair wasn't compared. In the check's HfO₂ on multilayer MoS₂, the barrier for holes is 0.19 eV above the median of 2 series of measurements (whose values span 0.2 eV). This design may miss by another amount.", "this_stack": {"electron_barrier_ev": 1.645, "hole_barrier_ev": 1.86, "r2scan_gap_at_one_k_point_ev": 2.129}, "mean_of_all_stacks": {"electron_barrier_ev": 1.716, "hole_barrier_ev": 1.788, "percent_with_a_gap": 100.0}, "partly_crystallised": false, "strongest_bragg_peak_of_the_cations": 0.316, "closest_pair_across_without_hydrogen": {"atoms": "S–O", "angstrom": 3.01}, "hydrogens_on_no_anion": 0, "quench_ps": 14.1, "structure_from_learned_potential": {"lattice_angstrom": [[11.0, 0.0, 0.0], [-5.5, 9.526, 0.0], [0.0, 0.0, 23.304]], "sites_fractional": [["Mo", 0.1884, 0.6679, 0.0628], ["S", 0.8565, 0.335, 0.997], ["S", 0.8551, 0.335, 0.1296], ["Mo", 0.3539, 0.0007, 0.0629], ["S", 0.0221, 0.6675, 0.9957], ["S", 0.0219, 0.669, 0.1293], ["Mo", 0.1881, 0.1672, 0.0623], ["S", 0.8547, 0.8348, 0.9954], ["S", 0.8563, 0.8347, 0.1282], ["Mo", 0.354, 0.5005, 0.0629], ["S", 0.0212, 0.168, 0.9962], ["S", 0.0222, 0.1676, 0.1291], ["Mo", 0.5206, 0.8344, 0.0627], ["S", 0.188, 0.5012, 0.9962], ["S", 0.1883, 0.5018, 0.1298], ["Mo", 0.5207, 0.3335, 0.0626], ["S", 0.1887, 0.0014, 0.9956], ["S", 0.1872, 0.0009, 0.1291], ["Mo", 0.6883, 0.6681, 0.0622], ["S", 0.3544, 0.3342, 0.9959], ["S", 0.3542, 0.3334, 0.1292], ["Mo", 0.8542, 0.0008, 0.0624], ["S", 0.5206, 0.6678, 0.9961], ["S", 0.5218, 0.6681, 0.1293], ["Mo", 0.6878, 0.1674, 0.063], ["S", 0.3546, 0.8347, 0.9962], ["S", 0.3544, 0.8347, 0.1296], ["Mo", 0.8558, 0.5015, 0.0627], ["S", 0.5206, 0.1668, 0.9964], ["S", 0.5206, 0.1678, 0.1298], ["Mo", 0.0221, 0.8346, 0.0619], ["S", 0.6883, 0.5004, 0.9958], ["S", 0.6886, 0.5016, 0.1287], ["Mo", 0.0224, 0.3351, 0.0632], ["S", 0.6872, 0.0012, 0.9961], ["S", 0.6869, 0.0, 0.1293], ["O", 0.9519, 0.6533, 0.4675], ["Ti", 0.3949, 0.8328, 0.4727], ["Hf", 0.4217, 0.4198, 0.5759], ["Hf", 0.9394, 0.4958, 0.5187], ["Ti", 0.155, 0.929, 0.5137], ["Hf", 0.4542, 0.4327, 0.716], ["O", 0.227, 0.265, 0.7022], ["O", 0.6698, 0.8822, 0.5844], ["O", 0.7431, 0.149, 0.4792], ["Hf", 0.2263, 0.3177, 0.324], ["O", 0.8848, 0.0316, 0.3964], ["O", 0.9741, 0.223, 0.7334], ["O", 0.0289, 0.8601, 0.7019], ["Hf", 0.7234, 0.4148, 0.6372], ["Ti", 0.7555, 0.5624, 0.4415], ["O", 0.6515, 0.4639, 0.7274], ["O", 0.2169, 0.9227, 0.3453], ["O", 0.8776, 0.7798, 0.7972], ["O", 0.8103, 0.575, 0.3668], ["Hf", 0.5111, 0.6313, 0.4338], ["Hf", 0.7756, 0.1218, 0.6917], ["O", 0.067, 0.6301, 0.3494], ["Hf", 0.9412, 0.4286, 0.355], ["O", 0.7685, 0.9848, 0.8441], ["O", 0.3271, 0.6595, 0.4399], ["O", 0.8111, 0.3216, 0.6831], ["O", 0.6908, 0.9887, 0.324], ["Hf", 0.0061, 0.7499, 0.6254], ["O", 0.1366, 0.2455, 0.4446], ["O", 0.478, 0.9662, 0.4056], ["Hf", 0.1599, 0.2848, 0.7824], ["Hf", 0.8813, 0.9947, 0.3072], ["O", 0.9856, 0.4299, 0.4432], ["O", 0.0958, 0.4205, 0.6531], ["O", 0.5614, 0.4681, 0.4291], ["O", 0.8977, 0.3863, 0.7964], ["O", 0.6024, 0.692, 0.3581], ["Hf", 0.9945, 0.4615, 0.7234], ["Hf", 0.8182, 0.1931, 0.8312], ["O", 0.6272, 0.0717, 0.6315], ["O", 0.3964, 0.5282, 0.6515], ["O", 0.4721, 0.1878, 0.4323], ["Hf", 0.0454, 0.7815, 0.3817], ["O", 0.6981, 0.2051, 0.8885], ["O", 0.2216, 0.1077, 0.4989], ["O", 0.7555, 0.2204, 0.3717], ["O", 0.3657, 0.4649, 0.4975], ["O", 0.1772, 0.8343, 0.7937], ["O", 0.5866, 0.6575, 0.7344], ["O", 0.895, 0.5801, 0.6878], ["Hf", 0.7226, 0.6558, 0.3104], ["O", 0.4126, 0.7748, 0.6569], ["Hf", 0.5965, 0.2237, 0.4983], ["O", 0.5802, 0.841, 0.4621], ["O", 0.3207, 0.2158, 0.3618], ["O", 0.0699, 0.6326, 0.5839], ["O", 0.8377, 0.356, 0.2793], ["O", 0.3656, 0.384, 0.7929], ["O", 0.5324, 0.1318, 0.2908], ["O", 0.3315, 0.4213, 0.2577], ["O", 0.7841, 0.7412, 0.6458], ["Hf", 0.5766, 0.7333, 0.649], ["O", 0.6165, 0.4878, 0.2626], ["Hf", 0.3623, 0.2952, 0.446], ["Hf", 0.7751, 0.7906, 0.5487], ["O", 0.0722, 0.1386, 0.2935], ["Hf", 0.6384, 0.8761, 0.7843], ["O", 0.5099, 0.0275, 0.5332], ["Ti", 0.0602, 0.8949, 0.7769], ["Ti", 0.0038, 0.0594, 0.4577], ["O", 0.8384, 0.1207, 0.2468], ["O", 0.4344, 0.792, 0.7888], ["Ti", 0.715, 0.1722, 0.2944], ["O", 0.6728, 0.0794, 0.768], ["O", 0.8736, 0.0069, 0.5158], ["Hf", 0.1768, 0.4482, 0.4481], ["O", 0.3559, 0.7626, 0.5518], ["Ti", 0.0981, 0.2569, 0.646], ["O", 0.2115, 0.289, 0.5884], ["O", 0.1558, 0.6621, 0.6899], ["O", 0.7509, 0.4078, 0.4705], ["O", 0.1772, 0.4811, 0.7717], ["O", 0.7108, 0.9111, 0.7034], ["Hf", 0.3073, 0.818, 0.7363], ["Hf", 0.2239, 0.5993, 0.6061], ["O", 0.484, 0.3092, 0.528], ["O", 0.0253, 0.9096, 0.4459], ["Hf", 0.4154, 0.9386, 0.6101], ["O", 0.1279, 0.4768, 0.5329], ["Hf", 0.402, 0.0775, 0.3573], ["O", 0.5146, 0.3594, 0.6397], ["O", 0.0947, 0.3855, 0.3536], ["O", 0.1505, 0.0875, 0.807], ["O", 0.3739, 0.9825, 0.6901], ["O", 0.2371, 0.8567, 0.4665], ["O", 0.2191, 0.9086, 0.5897], ["O", 0.919, 0.8291, 0.3302], ["O", 0.759, 0.8173, 0.2522], ["O", 0.9066, 0.1438, 0.6206], ["Hf", 0.7854, 0.6709, 0.7258], ["O", 0.9804, 0.8546, 0.5602], ["Hf", 0.6852, 0.018, 0.4093], ["O", 0.7639, 0.3072, 0.5682], ["O", 0.5795, 0.6251, 0.5744], ["O", 0.3395, 0.4533, 0.3931], ["O", 0.721, 0.7043, 0.4714], ["O", 0.8219, 0.5699, 0.5793], ["Hf", 0.7507, 0.0853, 0.5591], ["O", 0.0276, 0.2428, 0.8554], ["H", 0.9167, 0.1961, 0.2272], ["H", 0.4275, 0.4442, 0.2504], ["H", 0.6346, 0.4138, 0.252], ["H", 0.6848, 0.8173, 0.2303], ["H", 0.6898, 0.2872, 0.8938], ["H", 0.243, 0.1143, 0.8215], ["H", 0.0227, 0.1747, 0.883], ["H", 0.2636, 0.5619, 0.7843]]}, "structure_after_r2scan": {"lattice_angstrom": [[11.0, 0.0, 0.0], [-5.5, 9.526, 0.0], [0.0, 0.0, 23.304]], "sites_fractional": [["Mo", 0.2039, 0.603, 0.0613], ["S", 0.8724, 0.2697, 0.9944], ["S", 0.8715, 0.272, 0.1273], ["Mo", 0.3707, 0.9364, 0.062], ["S", 0.0382, 0.604, 0.9938], ["S", 0.0372, 0.6031, 0.1282], ["Mo", 0.2042, 0.1032, 0.0617], ["S", 0.8706, 0.77, 0.9942], ["S", 0.8711, 0.7697, 0.1283], ["Mo", 0.3708, 0.4366, 0.0618], ["S", 0.0377, 0.1031, 0.9943], ["S", 0.037, 0.1029, 0.1286], ["Mo", 0.5369, 0.7696, 0.0612], ["S", 0.2049, 0.4367, 0.9943], ["S", 0.2039, 0.4367, 0.1286], ["Mo", 0.5371, 0.2693, 0.0615], ["S", 0.2048, 0.937, 0.9946], ["S", 0.2036, 0.9362, 0.1288], ["Mo", 0.704, 0.6036, 0.0614], ["S", 0.3706, 0.2698, 0.9946], ["S", 0.3709, 0.2698, 0.1288], ["Mo", 0.8705, 0.9363, 0.0613], ["S", 0.5369, 0.603, 0.9944], ["S", 0.5377, 0.6038, 0.1286], ["Mo", 0.704, 0.1035, 0.0612], ["S", 0.3705, 0.7703, 0.9944], ["S", 0.3704, 0.7691, 0.1286], ["Mo", 0.8715, 0.4374, 0.0606], ["S", 0.536, 0.1018, 0.9948], ["S", 0.5381, 0.1034, 0.1289], ["Mo", 0.0375, 0.77, 0.0612], ["S", 0.7033, 0.4368, 0.9945], ["S", 0.7049, 0.4367, 0.128], ["Mo", 0.0384, 0.2703, 0.0614], ["S", 0.7037, 0.9365, 0.9942], ["S", 0.7034, 0.9366, 0.1278], ["O", 0.9459, 0.6739, 0.4669], ["Ti", 0.3894, 0.8502, 0.4737], ["Hf", 0.4164, 0.4396, 0.5763], ["Hf", 0.9329, 0.5149, 0.5182], ["Ti", 0.154, 0.9513, 0.5153], ["Hf", 0.449, 0.4519, 0.7164], ["O", 0.2179, 0.2834, 0.7021], ["O", 0.6632, 0.899, 0.5857], ["O", 0.7366, 0.1663, 0.4794], ["Hf", 0.2241, 0.3352, 0.3242], ["O", 0.8725, 0.0459, 0.3964], ["O", 0.9661, 0.2459, 0.7355], ["O", 0.0194, 0.8793, 0.7031], ["Hf", 0.7171, 0.4368, 0.6373], ["Ti", 0.7487, 0.5806, 0.4411], ["O", 0.6469, 0.4838, 0.7261], ["O", 0.2109, 0.9412, 0.3478], ["O", 0.8726, 0.7969, 0.7984], ["O", 0.8027, 0.5931, 0.3665], ["Hf", 0.5055, 0.6492, 0.4334], ["Hf", 0.7707, 0.1436, 0.6921], ["O", 0.0596, 0.6484, 0.3506], ["Hf", 0.9374, 0.446, 0.3551], ["O", 0.7653, 0.0157, 0.8462], ["O", 0.3211, 0.6762, 0.4409], ["O", 0.8053, 0.3429, 0.683], ["O", 0.6823, 0.0059, 0.3236], ["Hf", 0.0036, 0.7718, 0.626], ["O", 0.1305, 0.2594, 0.449], ["O", 0.469, 0.9827, 0.4061], ["Hf", 0.1542, 0.3066, 0.7821], ["Hf", 0.874, 0.0124, 0.3067], ["O", 0.9813, 0.449, 0.4435], ["O", 0.0892, 0.4389, 0.6531], ["O", 0.555, 0.4864, 0.4286], ["O", 0.8973, 0.4164, 0.7963], ["O", 0.5953, 0.7074, 0.3573], ["Hf", 0.9885, 0.4842, 0.7224], ["Hf", 0.8167, 0.2245, 0.8316], ["O", 0.6223, 0.0919, 0.6321], ["O", 0.3889, 0.5461, 0.6522], ["O", 0.4736, 0.2102, 0.4318], ["Hf", 0.0388, 0.7995, 0.3832], ["O", 0.7029, 0.2467, 0.8888], ["O", 0.239, 0.1305, 0.5029], ["O", 0.7513, 0.2386, 0.3715], ["O", 0.3617, 0.4834, 0.4979], ["O", 0.1677, 0.8482, 0.7932], ["O", 0.5807, 0.6749, 0.7341], ["O", 0.8885, 0.6011, 0.6868], ["Hf", 0.7193, 0.6758, 0.3095], ["O", 0.4061, 0.7943, 0.6587], ["Hf", 0.5925, 0.2441, 0.4993], ["O", 0.5741, 0.8597, 0.462], ["O", 0.3123, 0.2314, 0.3636], ["O", 0.0588, 0.6476, 0.5841], ["O", 0.836, 0.3732, 0.2789], ["O", 0.3592, 0.4032, 0.7928], ["O", 0.527, 0.1515, 0.2918], ["O", 0.3359, 0.4318, 0.2581], ["O", 0.7771, 0.7626, 0.6467], ["Hf", 0.5694, 0.7524, 0.6505], ["O", 0.623, 0.5094, 0.2599], ["Hf", 0.3597, 0.3131, 0.4469], ["Hf", 0.7685, 0.8045, 0.5506], ["O", 0.0646, 0.1581, 0.2955], ["Hf", 0.6345, 0.9063, 0.7867], ["O", 0.5053, 0.0459, 0.5339], ["Ti", 0.0538, 0.9133, 0.7782], ["Ti", 0.9889, 0.0758, 0.4569], ["O", 0.8294, 0.1341, 0.2457], ["O", 0.43, 0.8159, 0.7897], ["Ti", 0.7092, 0.1902, 0.294], ["O", 0.6693, 0.107, 0.7691], ["O", 0.864, 0.0209, 0.5169], ["Hf", 0.1712, 0.4643, 0.449], ["O", 0.3506, 0.7816, 0.5533], ["Ti", 0.0919, 0.2755, 0.6451], ["O", 0.2042, 0.308, 0.5875], ["O", 0.1484, 0.6849, 0.688], ["O", 0.7462, 0.4266, 0.4694], ["O", 0.1743, 0.5045, 0.7698], ["O", 0.7052, 0.9329, 0.7058], ["Hf", 0.3014, 0.8366, 0.7363], ["Hf", 0.2152, 0.6178, 0.606], ["O", 0.488, 0.337, 0.5285], ["O", 0.0281, 0.9382, 0.447], ["Hf", 0.4115, 0.9584, 0.6116], ["O", 0.1232, 0.4965, 0.5332], ["Hf", 0.3967, 0.0963, 0.358], ["O", 0.5062, 0.3765, 0.6401], ["O", 0.0906, 0.4029, 0.3545], ["O", 0.1412, 0.1073, 0.8069], ["O", 0.3708, 0.0034, 0.6918], ["O", 0.2304, 0.8722, 0.4684], ["O", 0.2126, 0.9235, 0.5921], ["O", 0.9125, 0.8482, 0.332], ["O", 0.7608, 0.8373, 0.2506], ["O", 0.8996, 0.1626, 0.6213], ["Hf", 0.7801, 0.692, 0.7263], ["O", 0.9764, 0.875, 0.5609], ["Hf", 0.6758, 0.0364, 0.4086], ["O", 0.761, 0.3301, 0.5681], ["O", 0.5716, 0.6436, 0.5761], ["O", 0.3316, 0.4681, 0.394], ["O", 0.7131, 0.721, 0.4726], ["O", 0.8117, 0.5931, 0.5786], ["Hf", 0.7428, 0.1002, 0.5591], ["O", 0.0244, 0.2683, 0.8559], ["H", 0.9065, 0.2113, 0.2261], ["H", 0.4319, 0.4548, 0.2502], ["H", 0.648, 0.4411, 0.2476], ["H", 0.6941, 0.8415, 0.2249], ["H", 0.6932, 0.3274, 0.8964], ["H", 0.232, 0.1337, 0.8232], ["H", 0.0175, 0.198, 0.8827], ["H", 0.2545, 0.5837, 0.7875]]}, "definitions": "The barrier for holes is the channel's valence edge less the insulator's, and that for electrons is the insulator's conduction edge less the channel's. By our own rule, the glass's valence edge passes over one filled level for every 20 anions, which in oxides usually puts it 0.2 to 0.7 eV under the highest, and with nitrogen can put it further. Its conduction edge passes over up to as many empty levels that are spread over fewer than ten atoms.", "run_times": ["r²SCAN and HSE06 on the channel in our DFT code, 2 runs (3 to 12 atoms): 8 to 30 s each on 16 vCPUs (AMD EPYC, Intel Xeon).", "melt, quench and vibrations of the glass with PET-MAD, 6 runs (105 atoms): 1,038 to 2,885 s each on 4 vCPUs (AMD EPYC, Intel Xeon).", "r²SCAN relaxation of the glass in our DFT code, 6 runs (105 atoms): 262 to 854 s each on 16 vCPUs (AMD EPYC, Intel Xeon).", "levels of the glass in our DFT code, once with HSE06 and twice with dielectric-dependent PBE0, 6 runs (105 atoms): 416 to 771 s each on 16 vCPUs (AMD EPYC, Intel Xeon).", "melt and quench of the film with PET-MAD, 16 runs (117 atoms): 1,261 to 2,644 s each on 4 vCPUs (AMD EPYC).", "relaxation of the sheet on the film with PET-MAD and D3, 16 runs (153 atoms): 411 to 846 s each on 4 vCPUs (AMD EPYC).", "r²SCAN+rVV10 relaxation of the stack in our DFT code, 16 runs (153 atoms): 72 to 217 s each on 16 vCPUs (AMD EPYC, Intel Xeon)."]}